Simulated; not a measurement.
{"formula": "Cs3AuIBr", "space_group": "P2_1/m", "property": "Bader charges", "method": {"name": "r²SCAN+rVV10, with Bader's analysis of the density", "program": "our DFT code", "known_error": "In our tests on over 100 crystals, our DFT code's and VASP's mean charges of an element differed by 0.01 e in the median, and by about 0.3 e at most, in perchlorates, where our DFT code's match a calculation with all the electrons."}, "notes": ["Sites are numbered by element in the order of the structure's list, and are given only where an element's atoms differ by 0.05 e or more.", "A Bader charge is not an oxidation state: in a salt it's usually smaller, and in an alloy it also counts how the atoms share the space.", "Our own script averages the atoms' charges, and gives any maximum of the density on a bond between two like atoms of a non-metal or metalloid to those atoms.", "The values leave out spin–orbit coupling."], "caution": "The crystal's structure or ground state is in some doubt; see the notes after the results.", "structure": {"cell": {"a": 10.322, "b": 4.97, "c": 12.905, "beta": 113.25}, "sites": [["Cs", "2e", 0.0366, 0.25, 0.2433], ["Cs", "2e", 0.5787, 0.25, 0.3697], ["Cs", "2e", 0.6883, 0.25, 0.9576], ["Au", "2e", 0.0534, 0.25, 0.9842], ["I", "2e", 0.2792, 0.25, 0.7788], ["Br", "2e", 0.6807, 0.25, 0.6642]], "relaxed_in": "r²SCAN+rVV10", "starting_structure": "a calculated one from the Alexandria database"}, "values": {"mean_charges_e": {"Cs": 0.79, "Au": -0.71, "I": -0.83, "Br": -0.84}, "charges_of_unlike_sites_e": {"Cs1": 0.8, "Cs2": 0.82, "Cs3": 0.76}, "mean_basin_volumes_Å3": {"Cs": 40.7, "Au": 36.7, "I": 61.2, "Br": 47.3}}, "ground_state": {"method": "r²SCAN+rVV10", "program": "our DFT code", "energy_above_hull_meV_per_atom": 96, "magnetic_order": "none"}, "notes_on_the_results": {"notes": ["The basins leave out 12% of the cell, where the density is under 0.001 electrons per bohr³.", "The remaining notes are on the crystal's structure and ground state.", "In our tests on compounds of Rh, Ir, Pd, Pt or Au with oxygen or a halogen, so narrow a gap in r²SCAN+rVV10 was typically 45 to 65% narrower than HSE06's, which may itself be too wide."]}, "run_times": {"this_property": ["Our DFT code, r²SCAN+rVV10 single point with Bader charges (12 atoms, 72 k-points): 26 s on 16 vCPUs (Intel Xeon)."]}}